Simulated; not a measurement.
{"formula": "Sr7YbIr2O12", "space_group": "R32", "property": "plasma frequency and Fermi velocity", "method": {"name": "r²SCAN", "program": "The DFT code and BoltzTraP2 26.3.1", "known_error": "In our tests on 28 metals, its plasma frequencies missed the measured ones by 13% in the median and were mostly too high, most of all in the magnets Fe and FeSn, at 1.7 and 2.6 times the measured."}, "notes": ["BoltzTraP2 interpolated the bands from 213 irreducible k-points. The sums over the Fermi surface are at 300 K, without spin–orbit coupling. The plasma frequency is Drude's, unscreened. All electrons are taken to have one mean free path λ, which isn't calculated. Correlations that make electrons heavier are left out.", "These are the figures of the magnetic order that is given, and can change much with that order.", "The remaining notes are on the crystal's structure and ground state.", "r²SCAN binds trivalent Yb too weakly, by about 0.6 eV for each Yb atom beyond its usual error, and divalent YbCl₂ by 0.4, in our tests against measurement. It also puts Yb's filled 4f levels too high, which narrows the gap of a compound of divalent Yb or closes it.", "r²SCAN can give a metal moments that are too large, or that the real one lacks, and can choose the wrong order."], "caution": "The crystal's structure or ground state is in some doubt; see the notes after the results.", "structure": {"cell": {"a": 9.764, "c": 11.58}, "sites": [["Sr", "3a", 0, 0, 0], ["Sr", "9d", 0.3651, 0, 0], ["Sr", "9e", 0.6325, 0, 0.5], ["Yb", "3b", 0, 0, 0.5], ["Ir", "6c", 0, 0, 0.2561], ["O", "18f", 0.0246, 0.8445, 0.6358], ["O", "18f", 0.0247, 0.1827, 0.1523]], "relaxed_in": "r²SCAN", "starting_structure": "a guess, made by putting other elements into another crystal's structure, and relaxing or resizing it with learned potentials"}, "values": {"plasma_frequency_eV": 0.65, "rms_fermi_velocity_1e5_m_per_s": 0.76, "resistivity_times_mean_free_path_1e-16_ohm_m2": 91.3, "lowest_plasma_frequency_eV": 0.62, "highest_plasma_frequency_eV": 0.67, "resistivity_times_mean_free_path_along_best_axis_1e-16_ohm_m2": 88.6, "resistivity_times_mean_free_path_along_worst_axis_1e-16_ohm_m2": 97.2, "spin_polarisation_of_current_percent": -100}, "ground_state": {"method": "r²SCAN", "program": "dft", "energy_above_hull_meV_per_atom": 8, "magnetic_order": "ferromagnetic"}, "notes_on_the_results": {"notes": ["The plasma frequency is 0.67 eV in the ab plane and 0.62 along c, with a root mean square of 0.65.", "The resistivity times λ is 88.6 × 10⁻¹⁶ Ω m² in the ab plane and 97.2 along c, with a harmonic mean of 91.3.", "The mean plasma frequency is 0.01 eV for the majority spin and 0.65 eV for the minority spin, which add in squares. In these sums the two spins have 0.00 and 0.41 states per eV and atom. With one relaxation time, the current's spin polarisation is 100%, in favour of the minority spin.", "The remaining notes are on the crystal's structure and ground state.", "The Ir ions lie on a symmetry axis and, by a rough count from the net moment, may have their d level partly filled. Uniform strains that split it led to no clearly lower state, but no run started from a Jahn–Teller distortion that alternates from ion to ion. So r²SCAN could have missed a gap that needs such a distortion, or an order of the orbitals or charges.", "The ground state's Fermi level lies about 0.5 eV below a gap of about 2.3 eV, with 2 holes between them for every 22 atoms.", "With an open 4f shell on Yb, the crystal may really have a gap: in our tests r²SCAN left none in NaYbS₂, to which HSE06 gave 2.2 eV."]}, "run_times": {"this_property": ["r²SCAN single point with band energies, 5 runs (22 atoms, 8×8×8 k-mesh, spin-polarised): from 78 s (bands at 35 k-points) to 3.2 min (bands at 320 k-points) on 16 vCPUs (Intel Xeon), summing to 12 min.", "BoltzTraP2, band interpolation and Boltzmann transport, 3 runs (22 atoms): from 3 s (11 bands, 35 irreducible k-points) to 3 s (12 bands, 213 irreducible k-points) on 4 vCPUs, summing to 9 s.", "Together these used 3.2 vCPU-hours."]}}